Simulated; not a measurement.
{"formula": "Ti2TaBi", "space_group": "P4/mmm", "property": "Bader charges", "method": {"name": "r²SCAN, with Bader's analysis of the density", "program": "our DFT code", "known_error": "In our tests on over 100 crystals, our DFT code's and VASP's mean charges of an element differed by 0.01 e in the median, and by about 0.3 e at most, in perchlorates, where our DFT code's match a calculation with all the electrons."}, "notes": ["A Bader charge is not an oxidation state: in a salt it's usually smaller, and in an alloy it also counts how the atoms share the space.", "Our own script averages the atoms' charges, and gives any maximum of the density on a bond between two like atoms of a non-metal or metalloid to those atoms.", "Electrons between the atoms, as in an electride, count as an atom's unless the density has a maximum there.", "The values leave out spin–orbit coupling."], "values": {"mean_charges_e": {"Ti": 0.88, "Ta": -0.64, "Bi": -1.13}, "mean_basin_volumes_Å3": {"Ti": 12.6, "Ta": 22.9, "Bi": 27.2}}, "structure": {"cell": {"a": 3.504, "c": 6.127}, "sites": [["Ti", "2g", 0, 0, 0.2358], ["Ta", "1c", 0.5, 0.5, 0], ["Bi", "1d", 0.5, 0.5, 0.5]], "relaxed_in": "r²SCAN", "starting_structure": "a calculated one from the Alexandria database"}, "ground_state": {"method": "r²SCAN", "program": "our DFT code", "energy_above_hull_meV_per_atom": 73, "magnetic_order": "none"}, "run_times": {"this_property": ["Our DFT code, r²SCAN single point with Bader charges (4 atoms, 2,744 k-points): 22 s on 4 vCPUs (AMD EPYC)."]}}